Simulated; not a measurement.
{"title": "Selective deposition: binding and first reactions of Mo(cht)(CO)₃ [tricarbonyl(cycloheptatriene)molybdenum] on β-Si₃N₄(0001) with 6.0 OH and 6.0 NH per nm²", "notation": "A star marks what is bound to the surface. ·H marks a molecule or ligand that has taken up a hydrogen. cht is cycloheptatriene and CO is carbonyl.", "series": [{"series": "Selective deposition: Mo(cht)(CO)₃ [tricarbonyl(cycloheptatriene)molybdenum] on each surface", "what_changes": "the surface"}, {"series": "Selective deposition: each precursor on β-Si₃N₄(0001) with 6.0 OH and 6.0 NH per nm²", "what_changes": "the precursor"}], "method": {"slab": "The slab was cut from the bulk crystal, with five atomic planes. Its lowest layers are held at the bulk's places, and their cut bonds are capped with H. Its top was annealed with the learned potential PET-MAD-S 1.6, and r²SCAN+rVV10 then chose among several forms. For this record DFT relaxed all but the 60 held atoms of the slab's 150 (Si₄₅N₆₀H₃₆O₉), in a periodic cell of 13.16 by 13.16 Å at 120° (1.50 nm²) that is 30 Å high.", "dft": "Plane-wave PAW DFT, with a cutoff of 540 eV (around which the plane waves fade out), the Γ point alone, Gaussian smearing of 0.01 eV and a dipole correction. Each gas is one molecule in a box, at the same cutoff. Structures were converged on r²SCAN+rVV10's own forces, to 0.03 eV/Å unless a doubt says otherwise, by our optimiser, in which a learned potential only chooses the next point. Each energy is then a single point with a search for lower electronic states, magnetic ones included. The values in HSE06-D3(BJ), optB88-vdW, rev-vdW-DF2 and ωB97M-V are such single points on r²SCAN+rVV10's structures, and not those methods' own minima or saddles.", "search_for_poses": "Poses of the whole molecule were proposed by the learned potential PET-MAD-S 1.6.0 and another learned potential, from 240 starts and by brief heating. DFT relaxed 7 of the lowest. The bound state is the lowest that stayed whole, of those and of the reactions' own starts, and a lower one may exist.", "search_for_reactions": "The sorts of reaction were chosen by rule, from the molecule's groups and the face's sites. Each was searched with the potential PET-MAD (PET-MAD-S 1.6, learned from r²SCAN without spin), with D3(BJ) added, from many docked starts at a few sites of each kind and from the lowest poses, by climbing from half-made bonds and by driving them. A second search with a learned potential proposed further paths. DFT followed the likeliest paths of the likeliest sorts, going by their tops and by how firmly their products are held. A product is its own path's, and a lower one may lie at another site. A saddle has a negative curvature in DFT, and was followed down on both sides. No barrier was searched for between the gas, the bound state and a path's own start. A lower path, or another reaction altogether, may exist.", "warnings": "The optimiser's points go through the program's interface for dynamics, which can warn of a trajectory's energy whenever the search jumps to an unrelated structure. A real change of electronic state at a given structure shows against its single point, and is then listed as a doubt.", "states": "All of these are r²SCAN+rVV10's, unless a key names another method. An atom's number is its place in the cell, and a bonded neighbour is any atom within about 1.3 times the sum of the covalent radii, which at a saddle can be a mere contact. Energies count from the surface before the step, with any arriving gas far away. An imaginary wavenumber is from DFT's curvature along a direction that the optimiser's model gave, so its size is a lower limit. A slab's gap and edges are those of the whole thin slab at its k-points, surface states and underside included, so they aren't the material's own. Where a molecule has no bound empty level, its LUMO is a state of its box. The dipole is the whole cell's, and is positive where its positive end is on top. Lists of vibrations hold the other atoms still, and so can give a smaller imaginary one. Positions are those of the molecule and the atoms that hold it, with the vacuum along +z."}, "known_errors": ["This method's transition states missed our check against measurements: r²SCAN+rVV10 put 18 of 19, mostly of small molecules on silicon and metals, lower against the gas than experiments do, and was off by 0.38 eV on average (76% of their mean size, or 3.7 decades in a rate at 250 °C), and rev-vdW-DF2 by 0.30 eV (59%). A second check judged r²SCAN+rVV10's mean errors by pass marks that we fixed beforehand. Its measurements are mostly of small molecules, and its desorptions mostly of weakly bound ones, near 200 K. The 55 free-energy barriers to desorption from metals were 22% off, mostly too high, which passes, but is no better than guessing one value for all (rev-vdW-DF2 was 30% off, mostly too low, and misses). Without Au and Ag r²SCAN+rVV10's error is 32%, which would miss. The 31 on bare oxides and graphite were 18% off, which passes (rev-vdW-DF2 was 29% off, and misses). The 20 prefactors of desorption were 1.5 decades off, mostly too high, which only just passes, but is no better than guessing one value for all. The 16 free-energy barriers to a first reaction on metals were 26% off, mostly too low, which misses (rev-vdW-DF2 was 26% off, mostly too low, and misses). The 14 free-energy barriers to a layer's decomposition on metals were 51% off, mostly too high, which misses, and is no better than guessing one value for all (rev-vdW-DF2 was 50% off, and misses). The worst was four times too high, in a perfect layer that left its fragments no free site, and 3 more layers gave no value. The 10 chances that a precursor reacts at a collision were 4.2 decades off, too high in 8, which misses, and is no better than guessing one value for all (rev-vdW-DF2 was 4.0 decades off, too high in 8, and misses). About half of those references are our estimates from the dose that saturates a face, whereas the calculation is for its best site. The 12 chances that H₂ or CH₄ reacts at a collision with a metal were 1.6 decades off, too high in 12, which passes (rev-vdW-DF2 was 1.0 decades off, too high in 10, and passes). The 43 full layers' densities were 27% off, which misses. On metals the outcome was right for 42 of 43 molecules that react on heating, and 18 of 27 that leave whole, which misses. Another 5 of its slowest cases hadn't ended. No rate was checked for a precursor of Mo, Ru or Hf, on a native oxide, or for any precursor on a layer.", "In r²SCAN+rVV10, 39 bound states moved by 0.02 eV on average (1% of the binding), and by 0.2 eV at most. The tops of 34 fastest reactions moved by 0.11 eV (11% of the barrier): four were lower by 0.1 to 0.5 eV, and three were higher, the worst by 0.8 and 1.2 eV. Once a slower reaction's top fell by 0.5 eV, which made it the fastest. Both searches share their potentials and their rules for sites, so they can miss the same path.", "Outside the rates, energies are electronic ones, extrapolated to no smearing, with no zero-point, thermal or entropy terms and no spin–orbit coupling. They hold for this slab and coverage, and the slab's size wasn't varied for this case.", "The face is one ideal slab, without steps, defects or impurities other than any that its description names, and it carries one such molecule in each cell.", "These are calculated steps on ideal slabs, and no forecast of whether or where a film grows, even where the methods agree. A rule that we built on such steps called 22 of 50 published cases of selective deposition rightly (44%), where always saying “no selectivity” gets 25.", "The hydroxylated Si₃N₄ slab isn't in its lowest form. The values here count from the slab as it was prepared, unless they say otherwise."], "doubts": ["The loss of its triene wasn't among the sorts that were searched, and might be faster than any that is given.", "Some of these results are doubtful; see the notes after them."], "binding": {"value": {"quantity": "adsorption energy, which is negative where it binds. With its sign turned it's the barrier to desorption, if none lies in the way of adsorption", "eV": {"r²SCAN+rVV10": -0.83, "HSE06-D3(BJ)": -0.83, "optB88-vdW": -0.91, "rev-vdW-DF2": -0.66, "ωB97M-V": -0.87}, "agreement": "The slab's 5 methods with dispersion agree on the sign, and span 0.25 eV, or 30% of r²SCAN+rVV10's value."}, "relaxed_poses_above_the_lowest_in_r²SCAN+rVV10_eV": "0.00, 0.00, 0.00, 0.04, 0.13, 0.49, 0.63. These are the relaxations' own energies, before any search for a lower magnetic state.", "held_by": "1 hydrogen bond between its O and the face's H", "shortest_distances_Å": {"its O to the face's H": 1.98}, "states": {"the surface alone": {"bonded_neighbours_Å": {"H127": "N103 1.02", "H143": "O140 0.97"}, "bader_charges_e": {"H127": 0.42, "H143": 0.61}, "gap_eV": {"r²SCAN+rVV10": 4.69, "HSE06-D3(BJ)": 5.07}, "band_edges_from_the_vacuum_eV": {"r²SCAN+rVV10": {"highest_filled": -6.61, "lowest_empty": -1.92}, "HSE06-D3(BJ)": {"highest_filled": -7.25, "lowest_empty": -2.17}}, "dipole_e_Å": -1.2}, "the free molecule": {"bonded_neighbours_Å": {"Mo151": "9 C at 1.97 to 2.45", "O170": "C169 1.15", "O172": "C171 1.15"}, "bader_charges_e": {"Mo151": 1.34, "O170": -1.2, "O172": -1.2}, "homo_lumo_gap_eV": {"r²SCAN+rVV10": 2.43, "HSE06-D3(BJ)": 3.2}}, "the bound molecule": {"bonded_neighbours_Å": {"H127": "N103 1.02", "H143": "O140 0.96", "Mo151": "9 C at 1.95 to 2.48", "O170": "C169 1.16", "O172": "C171 1.16"}, "bader_charges_e": {"H127": 0.42, "H143": 0.64, "Mo151": 1.35, "O170": -1.24, "O172": -1.22, "sum over the atoms from the gas": 0.0}, "gap_eV": {"r²SCAN+rVV10": 2.48, "HSE06-D3(BJ)": 3.24}, "dipole_e_Å": -0.47}}, "vibrations": {"method": "r²SCAN+rVV10, harmonic, with imaginary wavenumbers written as negative", "moving_atoms": "C10H9MoO3", "zero_point_energy_less_the_reactants_eV": 0.02, "wavenumbers_per_cm": [3659, 3192, 3175, 3165, 3162, 3155, 3142, 3098, 2982, 2022, 1960, 1910, 1570, 1548, 1497, 1466, 1465, 1429, 1382, 1337, 1257, 1252, 1231, 1206, 1092, 1014, 1004, 982, 960, 944, 936, 898, 890, 884, 846, 812, 793, 710, 633, 609, 603, 577, 513, 510, 503, 483, 464, 464, 445, 434, 424, 405, 373, 288, 244, 240, 165, 122, 112, 106, 95, 89, 78, 64, 54, 40, 33, 25, 20]}, "positions_Å": "N103 2.18 -1.06 12.97; H127 2.94 -1.11 13.65; O140 -2.31 1.11 14.34; H143 -1.45 0.99 14.75; Mo151 2.23 -1.00 17.63; C152 3.71 -3.60 17.62; C153 4.05 -2.42 18.50; C154 3.25 -1.95 19.52; C155 1.83 -2.11 19.67; C156 0.93 -2.64 18.73; C157 1.21 -3.12 17.41; C158 2.45 -3.34 16.84; H159 4.53 -3.75 16.91; H160 3.63 -4.52 18.21; H161 5.06 -2.05 18.47; H162 3.71 -1.27 20.23; H163 1.39 -1.68 20.56; H164 -0.12 -2.57 18.99; H165 0.36 -3.19 16.75; H166 2.47 -3.55 15.78; C167 2.38 0.79 18.43; O168 2.42 1.85 18.89; C169 0.74 -0.24 16.62; O170 -0.15 0.23 16.04; C171 3.52 -0.41 16.26; O172 4.32 -0.09 15.49"}, "reactions": [{"sort": "loss of its CO to the gas", "equation": "Mo(cht)(CO)₃ → Mo(cht)(CO)₂* + CO", "reacting_bonds": {"where_the_path's_search_began": "at an OH bonded to one Si", "bonds_to_form": ["Mo151–O141"], "bonds_to_break": ["Mo151–C169"]}, "outcome": "Two saddles were found on the path.", "values": [{"quantity": "barrier, from the bound molecule to the highest saddle", "eV": {"r²SCAN+rVV10": 1.49, "HSE06-D3(BJ)": 1.55, "optB88-vdW": 1.48, "rev-vdW-DF2": 1.55, "ωB97M-V": 1.5}, "agreement": "The slab's 5 methods with dispersion span 0.07 eV, or 5% of r²SCAN+rVV10's value."}, {"quantity": "energy of the highest saddle, from the reactants apart", "eV": {"r²SCAN+rVV10": 0.66, "HSE06-D3(BJ)": 0.72, "optB88-vdW": 0.58, "rev-vdW-DF2": 0.89, "ωB97M-V": 0.63}, "agreement": "The slab's 5 methods with dispersion agree on the sign, and span 0.31 eV, or 47% of r²SCAN+rVV10's value."}, {"quantity": "reaction energy with all the products on the surface, from the reactants apart", "eV": {"r²SCAN+rVV10": 0.39, "HSE06-D3(BJ)": 0.28, "optB88-vdW": 0.27, "rev-vdW-DF2": 0.58, "ωB97M-V": 0.06}, "agreement": "The slab's 5 methods with dispersion agree on the sign, and span 0.52 eV, or 133% of r²SCAN+rVV10's value."}, {"quantity": "reaction energy with the by-product in the gas, from the reactants apart", "eV": {"r²SCAN+rVV10": 0.57, "HSE06-D3(BJ)": 0.48, "optB88-vdW": 0.5, "rev-vdW-DF2": 0.74, "ωB97M-V": 0.26}, "agreement": "The slab's 5 methods with dispersion agree on the sign, and span 0.48 eV, or 84% of r²SCAN+rVV10's value."}, {"quantity": "desorption energy of the by-product, which includes the surface's relaxation afterwards, with no barrier searched for", "eV": {"r²SCAN+rVV10": 0.19, "HSE06-D3(BJ)": 0.2, "optB88-vdW": 0.22, "rev-vdW-DF2": 0.16, "ωB97M-V": 0.2}, "agreement": "The slab's 5 methods with dispersion agree on the sign, and span 0.06 eV, or 32% of r²SCAN+rVV10's value."}], "notes": ["HSE06-D3(BJ)'s values are less sure, since the program warned of saddle 1 (dispersion reference change)."], "states": [{"state": "the path's start", "is": "a minimum", "energy_eV": 0.08, "lengths_Å": {"Mo151–O141": 2.24, "Mo151–C169": 2.05}, "bonded_neighbours_Å": {"O141": "H144 1.01, Si90 1.66, Mo151 2.24", "Mo151": "C167 1.87, C171 2.02, C169 2.05, C153 2.28, C154 2.33, C158 2.60, O141 2.24", "C169": "O170 1.15, Mo151 2.05"}, "bader_charges_e": {"O141": -1.49, "Mo151": 1.43, "C169": 0.92, "sum over the atoms from the gas": -0.02}, "gap_eV": {"r²SCAN+rVV10": 2.65, "HSE06-D3(BJ)": 3.51}, "dipole_e_Å": -0.73, "other_bonds_since_the_reactants": "Mo151–C155 and Mo151–C156 parted"}, {"state": "saddle 1", "is": "a saddle", "energy_eV": 0.36, "lengths_Å": {"Mo151–O141": 2.24, "Mo151–C169": 2.07}, "angles_deg": {"C169–Mo151–O141": 93}, "imaginary_wavenumber_per_cm": 69, "bonded_neighbours_Å": {"O141": "H144 1.00, Si90 1.66, Mo151 2.24", "Mo151": "C167 1.85, C171 2.01, C169 2.07, C154 2.25, C153 2.28, O141 2.24", "C169": "O170 1.15, Mo151 2.07"}, "bader_charges_e": {"O141": -1.49, "Mo151": 1.46, "C169": 0.92}, "gap_eV": {"r²SCAN+rVV10": 2.39, "HSE06-D3(BJ)": 3.11}, "dipole_e_Å": -0.75, "other_bonds_since_the_reactants": "Mo151–C156, Mo151–C157 and Mo151–C158 parted"}, {"state": "intermediate 1", "is": "a minimum", "energy_eV": 0.16, "lengths_Å": {"Mo151–O141": 2.25, "Mo151–C169": 2.04}, "other_bonds_since_the_reactants": "Mo151–C157 and Mo151–C158 parted"}, {"state": "saddle 2", "is": "a saddle", "energy_eV": 0.66, "lengths_Å": {"Mo151–O141": 2.34, "Mo151–C169": 2.51}, "angles_deg": {"C169–Mo151–O141": 77}, "imaginary_wavenumber_per_cm": 69, "bonded_neighbours_Å": {"O141": "H144 1.00, Si90 1.66, Mo151 2.34", "Mo151": "8 C at 1.87 to 2.61, O141 2.34", "C169": "O170 1.14, Mo151 2.51"}, "bader_charges_e": {"O141": -1.49, "Mo151": 1.45, "C169": 1.06}, "gap_eV": {"r²SCAN+rVV10": 2.05, "HSE06-D3(BJ)": 2.72}, "dipole_e_Å": -0.63}, {"state": "the path's end", "is": "a minimum", "energy_eV": 0.39, "lengths_Å": {"Mo151–O141": 2.29, "Mo151–C169": 4.61}, "bonded_neighbours_Å": {"O141": "H144 1.01, Si90 1.66, Mo151 2.29", "Mo151": "8 C at 1.89 to 2.56, O141 2.29", "C169": "O170 1.13"}, "bader_charges_e": {"O141": -1.49, "Mo151": 1.4, "C169": 1.21}, "gap_eV": {"r²SCAN+rVV10": 2.47, "HSE06-D3(BJ)": 3.27}, "dipole_e_Å": -0.66}, {"state": "the surface after the step", "is": "a minimum", "lengths_Å": {"Mo151–O141": 2.28}, "bonded_neighbours_Å": {"O141": "H144 1.01, Si90 1.66, Mo151 2.28", "Mo151": "8 C at 1.88 to 2.57, O141 2.28"}, "bader_charges_e": {"O141": -1.49, "Mo151": 1.41}, "gap_eV": {"r²SCAN+rVV10": 2.46, "HSE06-D3(BJ)": 3.26}, "band_edges_from_the_vacuum_eV": {"r²SCAN+rVV10": {"highest_filled": -4.9, "lowest_empty": -2.44}, "HSE06-D3(BJ)": {"highest_filled": -5.35, "lowest_empty": -2.09}}, "dipole_e_Å": -0.66}, {"state": "the leaving gas", "is": "a molecule of CO", "bonded_neighbours_Å": {"C169": "O170 1.13"}, "bader_charges_e": {"C169": 1.21}, "homo_lumo_gap_eV": {"r²SCAN+rVV10": 7.82, "HSE06-D3(BJ)": 9.19}}], "vibrations_at_its_top": {"method": "r²SCAN+rVV10, harmonic, with imaginary wavenumbers written as negative", "moving_atoms": "C10H11MoO4", "zero_point_energy_less_the_reactants_eV": -0.04, "wavenumbers_per_cm": [3650, 3470, 3176, 3166, 3158, 3139, 3134, 3122, 3087, 3058, 2991, 2068, 1926, 1778, 1611, 1527, 1491, 1467, 1451, 1425, 1372, 1321, 1259, 1240, 1235, 1218, 1187, 1088, 1020, 1005, 1003, 982, 953, 936, 920, 897, 875, 853, 825, 822, 817, 784, 726, 696, 644, 603, 590, 580, 539, 525, 521, 504, 489, 452, 446, 436, 375, 371, 337, 306, 283, 252, 195, 183, 161, 158, 147, 119, 103, 93, 88, 77, 71, 64, 43, 32, 21, -107]}, "positions_Å": {"saddle 2": "Si90 -2.69 7.81 13.00; O141 -2.09 8.67 14.29; H144 -1.22 9.07 14.01; Mo151 -2.58 9.46 16.45; C152 -0.23 10.45 18.03; C153 -1.74 10.58 18.18; C154 -2.55 9.54 18.69; C155 -2.26 8.15 18.52; C156 -1.32 7.57 17.69; C157 -0.32 8.21 16.87; C158 0.14 9.49 16.94; H159 0.18 11.43 17.79; H160 0.22 10.14 18.98; H161 -2.09 11.58 18.41; H162 -3.45 9.78 19.24; H163 -2.97 7.46 18.99; H164 -1.41 6.50 17.55; H165 0.09 7.58 16.08; H166 0.86 9.80 16.19; C167 -4.33 10.10 16.31; O168 -5.42 10.55 16.18; C169 -4.09 7.47 16.20; O170 -5.10 7.12 16.61; C171 -2.26 11.29 15.94; O172 -2.10 12.43 15.77", "the surface after the step": "Si90 -2.69 7.82 12.99; O141 -2.08 8.70 14.26; H144 -1.21 9.09 13.96; Mo151 -2.48 9.45 16.38; C152 -0.29 9.72 18.26; C153 -1.74 10.14 18.38; C154 -2.81 9.25 18.61; C155 -2.91 7.93 18.08; C156 -2.03 7.27 17.21; C157 -0.76 7.74 16.72; C158 -0.06 8.87 17.03; H159 0.32 10.62 18.18; H160 0.04 9.18 19.16; H161 -1.91 11.15 18.73; H162 -3.71 9.63 19.08; H163 -3.85 7.42 18.27; H164 -2.37 6.32 16.81; H165 -0.37 7.16 15.89; H166 0.81 9.09 16.43; C167 -4.25 10.06 16.17; O168 -5.34 10.53 16.05; C171 -2.16 11.36 16.05; O172 -2.03 12.51 16.03"}}, {"sort": "addition of the face's O–H to its cht ligand and its Mo", "equation": "O–H* + Mo(cht)(CO)₃ → O–Mo(CO)₃(cht·H)*", "reacting_bonds": {"where_the_path's_search_began": "at an OH bonded to one Si, with that group's own hydrogen", "bonds_to_form": ["H136–C153", "Mo151–O133"], "bonds_to_break": ["O133–H136"], "bonds_free_to_break_or_stay": ["Mo151–C153"]}, "outcome": "One saddle was found on the path.", "values": [{"quantity": "barrier, from the bound molecule to the highest saddle", "eV": {"r²SCAN+rVV10": 1.29, "HSE06-D3(BJ)": 1.39, "optB88-vdW": 1.28, "rev-vdW-DF2": 1.29, "ωB97M-V": 1.51}, "agreement": "The slab's 5 methods with dispersion span 0.23 eV, or 18% of r²SCAN+rVV10's value."}, {"quantity": "energy of the highest saddle, from the reactants apart", "eV": {"r²SCAN+rVV10": 0.46, "HSE06-D3(BJ)": 0.56, "optB88-vdW": 0.37, "rev-vdW-DF2": 0.64, "ωB97M-V": 0.64}, "agreement": "The slab's 5 methods with dispersion agree on the sign, and span 0.27 eV, or 59% of r²SCAN+rVV10's value."}, {"quantity": "reaction energy with all the products on the surface, from the reactants apart", "eV": {"r²SCAN+rVV10": -0.54, "HSE06-D3(BJ)": -0.53, "optB88-vdW": -0.66, "rev-vdW-DF2": -0.35, "ωB97M-V": -0.73}, "agreement": "The slab's 5 methods with dispersion agree on the sign, and span 0.38 eV, or 70% of r²SCAN+rVV10's value."}], "states": [{"state": "the saddle", "is": "a saddle", "energy_eV": 0.46, "lengths_Å": {"H136–C153": 1.41, "Mo151–O133": 2.31, "O133–H136": 1.23, "Mo151–C153": 3.21}, "angles_deg": {"O133–H136–C153": 157, "Mo151–C153–H136": 55, "H136–O133–Mo151": 93, "C153–Mo151–O133": 53}, "imaginary_wavenumber_per_cm": 1173, "bonded_neighbours_Å": {"O133": "H136 1.23, Si85 1.65, Mo151 2.31", "H136": "O133 1.23", "Mo151": "C169 1.94, C171 2.01, C167 2.01, C156 2.25, C157 2.29, C158 2.39, C155 2.43, O133 2.31", "C153": "H161 1.08, C154 1.39, C152 1.51"}, "bader_charges_e": {"O133": -1.46, "H136": 0.43, "Mo151": 1.48, "C153": -0.15, "sum over the atoms from the gas": 0.21}, "gap_eV": {"r²SCAN+rVV10": 2.45, "HSE06-D3(BJ)": 3.2}, "dipole_e_Å": -0.74, "other_bonds_since_the_reactants": "Mo151–C154 parted"}, {"state": "the path's end", "is": "a minimum", "energy_eV": -0.54, "lengths_Å": {"H136–C153": 1.09, "Mo151–O133": 2.16, "O133–H136": 2.45, "Mo151–C153": 3.12}, "bonded_neighbours_Å": {"O133": "Si85 1.60, Mo151 2.16", "H136": "C153 1.09", "Mo151": "8 C at 1.96 to 2.47, O133 2.16", "C153": "H136 1.09, H161 1.10, C154 1.49, C152 1.51"}, "bader_charges_e": {"O133": -1.53, "H136": 0.03, "Mo151": 1.6, "C153": 0.08, "sum over the atoms from the gas": 0.71}, "gap_eV": {"r²SCAN+rVV10": 2.73, "HSE06-D3(BJ)": 3.61}, "dipole_e_Å": -0.25}]}], "other_sorts_that_were_searched": [{"sort": "addition of the face's N–H to its cht ligand and its Mo", "equation": "N–H* + Mo(cht)(CO)₃ → N–Mo(CO)₃(cht·H)*", "outcome": "The potential ranked it behind those above, so DFT didn't follow it."}], "rates": {"about": "Rates are by transition-state theory, from each named method's energies on r²SCAN+rVV10's structures, with a value for each temperature. The spread is the range of the methods' logarithms. rev-vdW-DF2 and optB88-vdW are close kin, so their agreement shows little. Gases are ideal, with their translation, rigid rotation, symmetry number and spin. Calculated vibrations are r²SCAN+rVV10's harmonic ones, of the whole molecule and of the surface's light atoms that it engages. A small imaginary one counts as real, and any under 50 cm⁻¹ is raised to that. Estimated vibrations come from a rule of ours, which turns a gas's rigid motions into soft vibrations and is fitted to calculated ones, so their prefactors are only typical ones. On 919 calculated states, most of them outside that fit, it misses the free energy's thermal part by 12% on average (about 13-fold in a rate at 280 °C), and by far more with bulky ligands, so it's shifted to match a like calculated state where there is one. Every site is taken to cover 0.2 nm², to match the calculated one, to ignore its neighbours and to trap each molecule that strikes it while it's empty. Desorption follows from that by detailed balance. “At once” marks a constant over kT/h, about 10¹³ s⁻¹, where this theory fails and no spread is given. A reaction's rate is how fast an unreacted site is converted for good, if that were its only reaction. A product can fall back until its by-product leaves, or until a further step uses it up, which is assumed to take a second. Only the time that a site spends unreacted is counted, so a rate can exceed that step's. The rate includes the wait for a molecule, so it can't exceed the collisions, and methods that all reach that limit may still differ on the barrier. Tunnelling, other conformers and a weakly bound molecule's free gliding are left out, so the spread isn't the whole error. These are single steps on an ideal face, and not rates of growth.", "celsius": [150, 250, 350, 450], "gas_pressure_Pa": 10, "log10_collisions_with_a_site_per_second": [4.2, 4.1, 4.1, 4.1], "the_whole_molecule": {"vibrations": "calculated", "entropy_of_adsorption_J_per_mol_K_at_250_C_and_1_bar": -195, "desorption": {"log10_prefactor_per_second_at_250_C": 18.1, "arrhenius_activation_energy_eV_at_250_C": {"r²SCAN+rVV10": 0.71, "rev-vdW-DF2": 0.54, "optB88-vdW": 0.79, "HSE06-D3(BJ)": 0.71, "ωB97M-V": 0.75}, "log10_rate_constant_per_second": {"r²SCAN+rVV10": [9.6, 11.2, 12.3, 13.1], "rev-vdW-DF2": [11.7, 12.9, "at once", "at once"], "optB88-vdW": [8.7, 10.5, 11.7, 12.5], "HSE06-D3(BJ)": [9.6, 11.3, 12.3, 13.1], "ωB97M-V": [9.2, 10.9, 12.0, 12.8], "spread": [3.0, 2.4, null, null]}}, "log10_share_of_sites_taken_if_it_did_not_react": {"r²SCAN+rVV10": [-5.4, -7.1, -8.2, -9.0], "rev-vdW-DF2": [-7.5, -8.8, -9.6, -10.2], "optB88-vdW": [-4.5, -6.3, -7.6, -8.5], "HSE06-D3(BJ)": [-5.4, -7.1, -8.2, -9.0], "ωB97M-V": [-5.0, -6.7, -7.9, -8.8], "spread": [3.0, 2.5, 2.0, 1.7]}}, "reactions": [{"equation": "Mo(cht)(CO)₃ → Mo(cht)(CO)₂* + CO", "vibrations": "calculated", "over_its_transition_state_from_the_bound_molecule": {"log10_prefactor_per_second_at_250_C": 12.6, "arrhenius_activation_energy_eV_at_250_C": {"r²SCAN+rVV10": 1.45, "rev-vdW-DF2": 1.5, "optB88-vdW": 1.44, "HSE06-D3(BJ)": 1.5, "ωB97M-V": 1.45}, "log10_rate_constant_per_second": {"r²SCAN+rVV10": [-4.7, -1.4, 0.8, 2.5], "rev-vdW-DF2": [-5.3, -1.9, 0.4, 2.1], "optB88-vdW": [-4.6, -1.3, 0.9, 2.5], "HSE06-D3(BJ)": [-5.3, -1.9, 0.4, 2.1], "ωB97M-V": [-4.8, -1.4, 0.8, 2.4], "spread": [0.7, 0.6, 0.5, 0.4]}}, "log10_reverse_rate_constant_per_second": {"r²SCAN+rVV10": [8.0, 8.6, 9.0, 9.3], "rev-vdW-DF2": [7.6, 8.3, 8.8, 9.1], "optB88-vdW": [7.7, 8.4, 8.8, 9.2], "HSE06-D3(BJ)": [6.0, 7.0, 7.7, 8.2], "ωB97M-V": [4.5, 5.7, 6.6, 7.3], "spread": [3.5, 2.9, 2.4, 2.0]}, "desorption_of_its_by_product": {"log10_prefactor_per_second_at_250_C": 13.6, "arrhenius_activation_energy_eV_at_250_C": {"r²SCAN+rVV10": 0.09, "rev-vdW-DF2": 0.06, "optB88-vdW": 0.13, "HSE06-D3(BJ)": 0.11, "ωB97M-V": 0.11}, "log10_rate_constant_per_second": {"r²SCAN+rVV10": [12.4, 12.7, 12.8, 12.9], "rev-vdW-DF2": [12.8, 13.0, 13.1, 13.1], "optB88-vdW": [12.0, 12.3, 12.5, 12.6], "HSE06-D3(BJ)": [12.3, 12.5, 12.7, 12.8], "ωB97M-V": [12.3, 12.5, 12.7, 12.8], "spread": [0.8, 0.7, 0.6, 0.5]}}, "log10_chance_that_a_colliding_molecule_reacts_before_it_leaves": {"r²SCAN+rVV10": [-14.3, -12.6, -11.5, -10.6], "rev-vdW-DF2": [-17.0, -14.8, -13.3, -12.2], "optB88-vdW": [-13.2, -11.8, -10.8, -10.0], "HSE06-D3(BJ)": [-14.9, -13.2, -11.9, -11.0], "ωB97M-V": [-13.9, -12.3, -11.2, -10.4], "spread": [3.8, 3.0, 2.5, 2.2]}, "log10_rate_per_site_per_second_if_it_were_the_only_reaction": {"r²SCAN+rVV10": [-10.1, -8.5, -7.4, -6.5], "rev-vdW-DF2": [-12.8, -10.7, -9.2, -8.1], "optB88-vdW": [-9.0, -7.6, -6.7, -5.9], "HSE06-D3(BJ)": [-10.8, -9.0, -7.8, -6.9], "ωB97M-V": [-9.7, -8.2, -7.1, -6.3], "spread": [3.8, 3.1, 2.5, 2.2]}}, {"equation": "O–H* + Mo(cht)(CO)₃ → O–Mo(CO)₃(cht·H)*", "note": "By r²SCAN+rVV10 at 150 °C its product mostly falls back, so its rate rests on the assumed further step, and would be higher if that is quicker.", "vibrations": "calculated and estimated", "over_its_transition_state_from_the_bound_molecule": {"log10_prefactor_per_second_at_250_C": 11.6, "arrhenius_activation_energy_eV_at_250_C": {"r²SCAN+rVV10": 1.17, "rev-vdW-DF2": 1.17, "optB88-vdW": 1.15, "HSE06-D3(BJ)": 1.27, "ωB97M-V": 1.38}, "log10_rate_constant_per_second": {"r²SCAN+rVV10": [-2.3, 0.4, 2.2, 3.5], "rev-vdW-DF2": [-2.3, 0.4, 2.2, 3.5], "optB88-vdW": [-2.1, 0.5, 2.3, 3.6], "HSE06-D3(BJ)": [-3.5, -0.6, 1.4, 2.8], "ωB97M-V": [-4.8, -1.7, 0.4, 2.0], "spread": [2.7, 2.2, 1.9, 1.6]}}, "log10_reverse_rate_constant_per_second": {"r²SCAN+rVV10": [1.3, 3.5, 5.1, 6.2], "rev-vdW-DF2": [1.4, 3.7, 5.2, 6.3], "optB88-vdW": [1.0, 3.3, 4.9, 6.0], "HSE06-D3(BJ)": [0.2, 2.7, 4.3, 5.6], "ωB97M-V": [-3.2, -0.1, 2.1, 3.6], "spread": [4.6, 3.8, 3.1, 2.7]}, "log10_rate_of_first_reaching_its_product_per_site_per_second": {"r²SCAN+rVV10": [-7.6, -6.7, -6.0, -5.5], "rev-vdW-DF2": [-9.8, -8.4, -7.5, -6.7], "optB88-vdW": [-6.6, -5.8, -5.3, -4.9], "HSE06-D3(BJ)": [-8.9, -7.7, -6.9, -6.2], "ωB97M-V": [-9.8, -8.4, -7.5, -6.8], "spread": [3.2, 2.6, 2.2, 1.9]}, "log10_rate_per_site_per_second_if_it_were_the_only_reaction": {"r²SCAN+rVV10": [-8.9, -10.2, -11.1, -11.7], "rev-vdW-DF2": [-11.2, -12.1, -12.6, -13.0], "optB88-vdW": [-7.6, -9.1, -10.2, -10.9], "HSE06-D3(BJ)": [-9.3, -10.4, -11.2, -11.8], "ωB97M-V": [-9.8, -8.7, -9.5, -10.4], "spread": [3.6, 3.4, 3.1, 2.6]}}]}, "notes_on_the_results": {"doubts": ["The crystal's own narrow channels run straight through the slab, to its held back. Its lowest empty level lies at its back.", "D3's coefficients for Mo switch near these structures, by a step of about 0.11 eV for each such atom, so HSE06-D3(BJ)'s values are less sure."]}, "run_times": ["placing of the adsorbate's starts, by geometry alone: 10 s on 4 vCPUs (Intel Xeon).", "relaxations with a learned potential, and not DFT, 2 runs (172 atoms): 4 to 52 s each on one shared H100.", "anneals by molecular dynamics, and relaxations with a learned potential, and not DFT, 4 runs (170 to 172 atoms): 17 to 66 s each on one shared H100.", "search for poses with the learned potential PET-MAD-S 1.6.0 and D3 (172 atoms): 1,903 s on 16 vCPUs (AMD EPYC).", "r²SCAN+rVV10 relaxation, with the learned potential PET-MAD choosing the steps, 15 runs (150 to 172 atoms): 42 to 518 s each on 16 vCPUs (AMD EPYC, Intel Xeon).", "r²SCAN+rVV10 single point, with a search for lower electronic states, 20 runs (150 to 172 atoms): 46 to 756 s each on 16 vCPUs (AMD EPYC, Intel Xeon).", "r²SCAN+rVV10 relaxation of a molecule in the DFT code, with the learned potential PET-MAD choosing the steps (22 atoms): 38 s on 16 vCPUs (AMD EPYC).", "r²SCAN+rVV10 single point of a molecule in the DFT code, with a search for lower electronic states (22 atoms): 77 s on 16 vCPUs (AMD EPYC).", "search for the step's paths with the learned potential PET-MAD and D3(BJ), 3 runs (172 atoms): 4,209 to 5,787 s each on 32 vCPUs (AMD EPYC, Intel Xeon).", "first guesses at the step's saddles with the learned potential PET-MAD and D3(BJ), 3 runs (172 atoms): 554 to 642 s each on 16 vCPUs (AMD EPYC).", "searches for saddles and their ends with a learned potential, and not DFT, 9 runs (172 atoms): 16 to 729 s each on one shared H100.", "turning groups about their bonds, with no energies, 3 runs: 3 s each on 4 vCPUs (AMD EPYC, Intel Xeon).", "checks of the proposed structures with the learned potential PET-MAD and D3(BJ), 3 runs (172 atoms): 236 to 311 s each on 8 vCPUs (Intel Xeon).", "r²SCAN+rVV10 search for saddles and their ends in the DFT code, with the learned potential PET-MAD choosing the steps, 2 runs (172 atoms): 4,914 to 6,053 s each on 32 vCPUs (Intel Xeon).", "rev-vdW-DF2 single point of a molecule in the DFT code, with a search for lower electronic states (22 atoms): 23 s on 16 vCPUs (AMD EPYC).", "optB88-vdW single point of a molecule in the DFT code, with a search for lower electronic states (22 atoms): 21 s on 16 vCPUs (AMD EPYC).", "HSE06-D3(BJ) single point of a molecule in the DFT code, with a search for lower electronic states (22 atoms): 9 s on one H200.", "ωB97M-V single point of a molecule in the DFT code, with a search for lower electronic states (22 atoms): 19 s on one H200.", "rev-vdW-DF2 single point, with a search for lower electronic states, 3 runs (150 to 172 atoms): 41 to 189 s each on 16 vCPUs (AMD EPYC, Intel Xeon).", "optB88-vdW single point, with a search for lower electronic states, 3 runs (150 to 172 atoms): 40 to 163 s each on 16 vCPUs (AMD EPYC, Intel Xeon).", "HSE06-D3(BJ) single point, with a search for lower electronic states (150 atoms): 17 s on one H200.", "ωB97M-V single point, with a search for lower electronic states (150 atoms): 26 s on one H200.", "rev-vdW-DF2 single points on 3 structures in the DFT code, with a search for lower electronic states (172 atoms): 162 s on 16 vCPUs (AMD EPYC).", "optB88-vdW single points on 3 structures in the DFT code, with a search for lower electronic states (172 atoms): 173 s on 16 vCPUs (AMD EPYC).", "HSE06-D3(BJ) single points on 3 structures in the DFT code, with a search for lower electronic states (172 atoms): 2,279 s on 16 vCPUs (Intel Xeon).", "ωB97M-V single points on 3 structures in the DFT code, with a search for lower electronic states (172 atoms): 2,768 s on 16 vCPUs (AMD EPYC).", "r²SCAN+rVV10 search for saddles and their ends in the DFT code, with the learned potential PET-MAD choosing the steps, 5 runs (172 atoms): 1,921 to 5,953 s each on 16 vCPUs (AMD EPYC, Intel Xeon).", "r²SCAN+rVV10 relaxation of a molecule in the DFT code, with the learned potential PET-MAD choosing the steps, 2 runs (2 atoms): 14 to 39 s each on 8 vCPUs (AMD EPYC, Intel Xeon).", "r²SCAN+rVV10 single point of a molecule in the DFT code, with a search for lower electronic states, 2 runs (2 atoms): 23 to 52 s each on 8 vCPUs (AMD EPYC, Intel Xeon).", "rev-vdW-DF2 single point of a molecule in the DFT code, with a search for lower electronic states, 2 runs (2 atoms): 29 to 30 s each on 8 vCPUs (Intel Xeon).", "optB88-vdW single point of a molecule in the DFT code, with a search for lower electronic states, 2 runs (2 atoms): 15 to 35 s each on 8 vCPUs (Intel Xeon).", "HSE06-D3(BJ) single point of a molecule in the DFT code, with a search for lower electronic states, 2 runs (2 atoms): 30 to 31 s each on 8 vCPUs (Intel Xeon).", "ωB97M-V single point of a molecule in the DFT code, with a search for lower electronic states, 2 runs (2 atoms): 61 to 86 s each on 8 vCPUs (Intel Xeon).", "rev-vdW-DF2 single points on 5 structures in the DFT code, with a search for lower electronic states (172 atoms): 302 s on 16 vCPUs (AMD EPYC).", "optB88-vdW single points on 5 structures in the DFT code, with a search for lower electronic states (172 atoms): 470 s on 16 vCPUs (Intel Xeon).", "HSE06-D3(BJ) single points on 5 structures in the DFT code, with a search for lower electronic states (172 atoms): 1,222 s on 16 vCPUs (AMD EPYC).", "a run of the DFT code that needed more memory, 2 runs (170 to 172 atoms): 960 to 1,523 s each on 16 vCPUs (AMD EPYC, Intel Xeon).", "ωB97M-V single points on 5 structures in the DFT code, with a search for lower electronic states (172 atoms): 9,146 s on 32 vCPUs (Intel Xeon).", "HSE06-D3(BJ) single point, with a search for lower electronic states, 2 runs (170 to 172 atoms): 309 to 451 s each on 16 vCPUs (Intel Xeon).", "ωB97M-V single point, with a search for lower electronic states, 2 runs (170 to 172 atoms): 1,973 to 2,015 s each on 16 vCPUs (Intel Xeon).", "rev-vdW-DF2 single points on 4 structures in the DFT code, with a search for lower electronic states (172 atoms): 818 s on 16 vCPUs (Intel Xeon).", "optB88-vdW single points on 4 structures in the DFT code, with a search for lower electronic states (172 atoms): 738 s on 16 vCPUs (Intel Xeon).", "HSE06-D3(BJ) single points on 4 structures in the DFT code, with a search for lower electronic states (172 atoms): 3,404 s on 16 vCPUs (Intel Xeon).", "ωB97M-V single points on 4 structures in the DFT code, with a search for lower electronic states (172 atoms): 6,350 s on 32 vCPUs (AMD EPYC).", "r²SCAN+rVV10 force constants by finite differences in the DFT code, 21 runs (22 to 172 atoms): 134 to 1,664 s each on 16 vCPUs (AMD EPYC, Intel Xeon).", "r²SCAN+rVV10 force constants by finite differences in the DFT code (2 atoms): 296 s on 8 vCPUs (Intel Xeon)."]}